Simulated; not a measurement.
{"formula": "BaGa2Se4", "space_group": "I422", "property": "phonon spectrum", "method": {"name": "harmonic phonons by finite displacements in r²SCAN+rVV10", "program": "The DFT code for the forces and phonopy 4.13 for the dynamical matrices, with our own scripts for the force constants, their interpolation and the sums", "known_error": "In our tests of r²SCAN on insulators without moments, the highest optical frequency at Γ, without any longitudinal shift, was typically 1.3% from the measured one (91 crystals) and the entropy at 298 K 1.2% (62), with nine in ten within about 6 and 4%, but one soft polar mode was 30% too low. Those tests had phonopy's usual interpolation, and not this one, which hasn't been tested against measurement. It's least sure for the softest sound waves, which it can make too stiff or too soft, and so for the displacements, above all in layers, chains or molecules."}, "notes": ["The force constants are from frozen waves at 4 distinct wavevectors, on a superlattice that is at least 12 Å across.", "The LO–TO splitting is from Born charges and ε∞ found by perturbation theory with r²SCAN.", "The sums over the modes are given whether or not the crystal survives to each temperature, and leave out anharmonicity and thermal expansion.", "An instability between the calculated wavevectors could be missed, as could a weak one to a uniform strain.", "The Debye temperature is that of a Debye spectrum with the same mean frequency, and can lie far from the usual one, which rests on the sound waves.", "Wavevectors q are in the reciprocal axes of the conventional cell. After ≡ comes the shortest equivalent one.", "The remaining notes are on the crystal's structure and ground state.", "The gap in r²SCAN+rVV10 is typically 20 to 30% too narrow, by our tests."], "structure": {"cell": {"a": 7.995, "c": 6.242}, "sites": [["Ba", "2a", 0, 0, 0], ["Ga", "4c", 0, 0.5, 0], ["Se", "8j", 0.1636, 0.6636, 0.25]], "relaxed_in": "r²SCAN+rVV10", "starting_structure": "a calculated one from the Open Quantum Materials Database"}, "values": {"has_imaginary_modes": false, "highest_frequency_cm-1": 290, "optical_frequencies_at_gamma_cm-1": [34, 83, 83, 87, 87, 104, 108, 134, 134, 152, 176, 205, 209, 209, 218, 250, 250, 289], "frequencies_at_zone_boundary_cm-1": {"q = (1/2, 1/2, 0)": [36, 46, 54, 57, 62, 77, 86, 98, 105, 122, 127, 130, 153, 180, 204, 205, 210, 220, 251, 272, 290], "q = (1/2, 0, 1/2)": [41, 44, 65, 65, 78, 83, 89, 93, 96, 112, 118, 125, 145, 194, 195, 208, 209, 254, 259, 268, 272], "q = (0, 0, 1) ≡ (1, 0, 0)": [46, 50, 50, 62, 79, 79, 90, 99, 99, 116, 124, 124, 155, 183, 204, 204, 204, 222, 270, 270, 290]}, "dispersion_cm-1": {"(ζ, 0, 0)": {"ζ = 0": [0, 0, 0, 34, 83, 83, 87, 93, 104, 108, 134, 145, 152, 176, 205, 209, 210, 218, 250, 272, 289], "ζ = 1/4*": [19, 21, 33, 38, 82, 82, 87, 87, 105, 112, 132, 142, 153, 177, 205, 208, 209, 219, 253, 271, 289], "ζ = 1/2*": [35, 37, 50, 56, 78, 80, 82, 86, 107, 116, 126, 135, 153, 180, 204, 206, 207, 220, 259, 270, 290], "ζ = 3/4*": [44, 47, 55, 59, 79, 79, 87, 91, 104, 117, 124, 127, 154, 182, 204, 205, 205, 222, 266, 269, 290], "ζ = 1": [46, 50, 50, 62, 79, 79, 90, 99, 99, 116, 124, 124, 155, 183, 204, 204, 204, 222, 270, 270, 290]}, "(ζ, ζ, 0)": {"ζ = 0": [0, 0, 0, 34, 83, 83, 87, 93, 104, 108, 134, 145, 152, 176, 205, 209, 210, 218, 250, 272, 289], "ζ = 1/8*": [14, 15, 24, 36, 82, 83, 83, 94, 104, 110, 134, 143, 153, 176, 205, 208, 210, 218, 250, 272, 289], "ζ = 1/4*": [27, 28, 42, 44, 75, 80, 84, 97, 102, 115, 132, 138, 153, 178, 205, 206, 210, 219, 251, 272, 289], "ζ = 3/8*": [34, 39, 49, 58, 65, 78, 85, 99, 101, 120, 131, 131, 153, 179, 204, 205, 210, 220, 251, 272, 290], "ζ = 1/2": [36, 46, 54, 57, 62, 77, 86, 98, 105, 122, 127, 130, 153, 180, 204, 205, 210, 220, 251, 272, 290]}, "(0, 0, ζ)": {"ζ = 0": [0, 0, 0, 36, 83, 83, 87, 87, 107, 108, 134, 134, 152, 176, 205, 209, 209, 250, 250, 271, 289], "ζ = 1/4*": [26, 27, 43, 57, 71, 84, 84, 93, 103, 109, 123, 134, 143, 186, 202, 209, 210, 250, 256, 273, 282], "ζ = 1/2*": [39, 49, 58, 64, 76, 86, 88, 97, 97, 111, 118, 119, 144, 195, 196, 208, 210, 254, 262, 262, 279], "ζ = 3/4*": [45, 56, 61, 63, 68, 80, 95, 96, 96, 111, 118, 138, 144, 188, 201, 206, 207, 237, 263, 268, 287], "ζ = 1": [46, 50, 50, 62, 79, 79, 90, 99, 99, 116, 124, 124, 155, 183, 204, 204, 204, 222, 270, 270, 290]}}, "density_of_states": {"bin_width_cm-1": 20, "percent_of_modes": [0, 3, 12, 11, 13, 11, 7, 5, 0, 6, 12, 2, 6, 7, 3]}, "mean_frequency_cm-1": 143, "mean_frequency_by_element_cm-1": {"Ba": 80, "Ga": 179, "Se": 140}, "debye_temperature_of_the_mean_frequency_K": 274, "widest_gap_cm-1": 21, "branch_groups": [{"branches": 13, "range_cm-1": [0, 155], "kinetic_energy_percent": {"Se": 58, "Ba": 23, "Ga": 19}}, {"branches": 4, "range_cm-1": [176, 210], "kinetic_energy_percent": {"Se": 73, "Ga": 26}}, {"branches": 4, "range_cm-1": [218, 290], "kinetic_energy_percent": {"Ga": 62, "Se": 38}}], "zero_point_energy_meV_per_atom": 26.5, "vibrational_free_energy_meV_per_atom": {"50 K": 25, "100 K": 20, "200 K": -4, "298 K": -40, "600 K": -191, "1000 K": -452}, "vibrational_entropy_J_per_K_mol_atoms": {"50 K": 6.2, "100 K": 15.8, "200 K": 29.8, "298 K": 39.1, "600 K": 56.0, "1000 K": 68.7}, "isochoric_heat_capacity_J_per_K_mol_atoms": {"50 K": 10.0, "100 K": 17.5, "200 K": 22.4, "298 K": 23.7, "600 K": 24.6, "1000 K": 24.8}, "isochoric_specific_heat_at_298_K_J_per_g_K": 0.28, "mean_on_site_force_constant_N_per_m": {"Ba": 60, "Ga": 161, "Se": 114}, "rms_displacement_along_one_axis_at_298_K_Å": {"Ba": 0.118, "Ga": 0.11, "Se": 0.114}, "rms_displacement_along_one_axis_at_0_K_Å": {"Ba": 0.043, "Ga": 0.045, "Se": 0.046}, "rms_displacement_by_axis_at_298_K_Å": {"Ba": {"c": 0.139, "perpendicular to c": 0.107}, "Ga": {"c": 0.092, "perpendicular to c": 0.119}, "Se": {"c": 0.109, "perpendicular to c": 0.116}}}, "ground_state": {"method": "r²SCAN+rVV10", "program": "dft", "energy_above_hull_meV_per_atom": 8, "magnetic_order": "none"}, "notes_on_the_results": {"notes": ["For the interpolation, each force constant, apart from the dipoles' part, which is summed by Ewald's method, is shared among its pair's periodic images, with weights that fall as the seventh power of their distance, and the shares are then adjusted to meet Born and Huang's conditions of rotational invariance and zero stress. That leaves the modes at the superlattice's own wavevectors as they were calculated.", "The optical frequencies at Γ are without the shift of the longitudinal modes, which takes none above the highest.", "The zone's boundary is listed only where a wave doubles the cell. The softest mode there has 72% of its kinetic energy on Se and 28% on Ga, and moves the atoms mostly along c.", "The dispersion's lines are in the reciprocal axes of the conventional cell, and run from Γ up to the wave that doubles the primitive cell. A point with * is interpolated, which is least sure for the lowest branches, and can make a real mode imaginary, or an imaginary one real. At ζ = 0 the longitudinal modes have their shift for that direction.", "The remaining notes are on the crystal's structure and ground state.", "The crystal lies 8 meV per atom above another structure of this formula, one from the Materials Project in space group Cccm."]}, "run_times": {"this_property": ["r²SCAN+rVV10 single point, 9 runs (7 atoms, 128 k-points): 20 to 29 s each on 4 vCPUs (AMD EPYC), summing to 3.7 min.", "r²SCAN+rVV10 single point, 20 runs (14 atoms, 64 k-points): 11 to 20 s each on 16 vCPUs (AMD EPYC), summing to 4.9 min.", "r²SCAN DFPT permittivity and Born charges with their ground state (7 atoms, 96 k-points, further k-points of its own for the field's response): 26 s on 4 vCPUs (AMD EPYC).", "phonopy, phonon spectrum and thermal properties from given force constants (7 atoms): 2 s on 4 vCPUs (AMD EPYC).", "phonopy, phonon spectrum and thermal properties from given force constants (7 atoms): 7 s on 1 vCPU (Intel Xeon).", "phonopy, phonon density of states from given force constants (7 atoms): 3 s on 1 vCPU (Intel Xeon).", "phonopy, phonon dispersion from given force constants (7 atoms): 1 s on 1 vCPU (Intel Xeon).", "Together these used 95 vCPU-minutes."]}}